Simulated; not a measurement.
{"formula": "EuSnSi3O9", "space_group": "P-6c2", "property": "magnetic ground state among collinear orders", "method": {"name": "r²SCAN", "program": "dft", "known_error": "On compounds whose moments are Eu's in our tests, it told rightly whether a magnet has a net moment or is an antiferromagnet in 40 of 65, gave a net moment to 25 of the 51 antiferromagnets, and gave moments to all 6 that have no magnetic order. Its competing phases and elements may have used any of our builds. Put on one zero, their energies agreed within 0.13 meV per atom in nine of ten, but about one magnetic run in fifty ended in another state."}, "notes": ["The moments are spins alone, and a site's is that within a sphere whose radius is about 0.4 of its atom's shortest bond.", "The values with spin–orbit coupling rest on a further run, with no atom moved and the spins started along c. All the others leave it out.", "r²SCAN can make the volume of a compound of divalent Eu 5% too small.", "r²SCAN puts europium's filled 4f states too high, so the real gap may be much wider than r²SCAN's.", "With spin–orbit coupling a gap in r²SCAN is usually too narrow, so it needn't be nearer the real one than the gap without."], "caution": "Some of these results are doubtful; see the notes after them.", "values": {"magnetic_order": "ferromagnetic", "kind_of_order_is_decided_in_this_method": false, "net_moment_μB_per_formula_unit": 7.0, "magnetisation_T": 0.44, "site_moments_μB": {"Eu": 6.82}, "with_spin_orbit": {"sizes_of_spin_moments_μB": {"Eu": 6.79}, "net_spin_moment_μB_per_formula_unit": 6.97}, "without_it_on_the_same_k_points": {"sizes_of_spin_moments_μB": {"Eu": 6.82}, "net_spin_moment_μB_per_formula_unit": 7.0}, "list_of_orders": [{"order": "parallel spins", "energy_meV_per_magnetic_atom": 0}, {"order": "spins opposed in none of the Eu–Eu pairs at 4.95 Å and 2/3 at 6.61 Å", "energy_meV_per_magnetic_atom": 0.3}, {"order": "spins opposed in half of the Eu–Eu pairs at 4.95 Å and none at 6.61 Å", "energy_meV_per_magnetic_atom": 0.6}, {"order": "spins opposed in half of the Eu–Eu pairs at 4.95 Å and 2/3 at 6.61 Å", "energy_meV_per_magnetic_atom": 0.8}, {"order": "spins opposed in all of the Eu–Eu pairs at 4.95 Å and none at 6.61 Å", "energy_meV_per_magnetic_atom": 1.2}]}, "structure": {"cell": {"a": 6.609, "c": 9.894}, "sites": [["Eu", "2a", 0, 0, 0], ["Sn", "2c", "1/3", "2/3", 0], ["Si", "6k", 0.4368, 0.0501, 0.25], ["O", "6k", 0.4161, 0.2864, 0.25], ["O", "12l", 0.0872, 0.3956, 0.1133]], "relaxed_in": "r²SCAN", "starting_structure": "a guess, made by putting other elements into another crystal's structure, and relaxing or resizing it with learned potentials"}, "ground_state": {"method": "r²SCAN", "program": "dft", "energy_above_hull_meV_per_atom": 15}, "notes_on_the_results": {"notes": ["By their coarse meshes of k-points, the list's energies can be several meV off.", "Going by its formulas, the lowest mixture of competing phases holds more trivalent Eu than the crystal does. r²SCAN binds that ion too weakly, and so puts the crystal too low against that mixture.", "The magnetic order is undecided, since the lowest states are too close to rank with confidence. One of them has opposed spins and no net moment, and the values are for another.", "This is the lowest state found from six collinear starts. The list's distances and energies, per Eu, are from rougher runs with fewer k-points, on the structure relaxed from parallel spins. With the full k-points, and relaxed only where that promised a gain, the best other state lies 0.3 meV per Eu higher. The list leaves out further states, from +1.3 up."]}}